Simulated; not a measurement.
{"formula": "MgZnTe2", "space_group": "P-4m2", "property": "lattice thermal conductivity", "of": {"temperature_K": 600}, "method": {"name": "the phonons' Boltzmann equation with three-phonon, four-phonon and isotope scattering, and wave-like tunnelling between branches, on forces from r²SCAN+rVV10", "program": "The DFT code, phono3py 4.13 and FourPhonon 1.3, with our own scripts for the force constants", "known_error": "In our tests near 300 K, some in PBEsol, crystals that were too anharmonic for this method or had imaginary modes came out at 0.3 to 4 times the measured value."}, "notes": ["Mg and Zn are ordered here on sites with like surroundings, over which a real sample may mix them at random. The conductivity is the ordered model's. Scattering by disorder is left out, so the disordered alloy's may be several times lower, above all where it mixes unlike masses.", "Wavevectors q are in the reciprocal axes of the conventional cell.", "The values leave out spin–orbit coupling.", "The remaining notes are on the crystal's structure and ground state.", "The gap in r²SCAN+rVV10 is typically 20 to 30% too narrow, by our tests.", "With spin–orbit coupling a gap in r²SCAN+rVV10 is usually too narrow, so it needn't be nearer the real one than the gap without."], "caution": "Some of these results are doubtful; see the notes after them.", "structure": {"cell": {"a": 4.409, "c": 6.319}, "sites": [["Mg", "1a", 0, 0, 0], ["Zn", "1c", 0.5, 0.5, 0.5], ["Te", "2g", 0, 0.5, 0.2651]], "relaxed_in": "r²SCAN+rVV10", "starting_structure": "a calculated one, made by putting other elements into a structure from the Materials Project or the Crystallography Open Database and relaxing it with the learned potential PET-OMat"}, "values": {"conductivity_W_per_m_K": null}, "ground_state": {"method": "r²SCAN+rVV10", "program": "dft", "energy_above_hull_meV_per_atom": 21, "magnetic_order": "none"}, "notes_on_the_results": {"notes": ["The conductivity isn't settled, since in displacements as large as thermal motion's at 600 K the cubic forces are 30.8% of the harmonic ones, and we trust force constants of the lattice at rest only up to 30%. Its phonons' widths are on average 2.8% of their frequencies. The fitted force constants give no imaginary phonon.", "The solution itself came to 4.88 W/(m K), as a mean over directions. That and the figures below may be far off, and count as no values. In our tests, crystals that were too anharmonic mostly came out at 0.4 to 0.9 times their measured conductivities, but CuI at 4 times. The force constants were fitted to the forces in 128 randomly displaced supercells, with Born charges found by perturbation theory with r²SCAN.", "By direction, the solution came to 5.11 W/(m K) in the plane of a and b, and 4.41 along c.", "The heat capacity is 1.33 MJ/(m³ K). In displacements as large as classical thermal motion's, the cubic forces are 31% of the harmonic ones. The strongest bonds set that figure, which says little of a loosely held atom. Over all the modes, most of which carry little heat, the phonons' widths are on average 2.8% of their frequencies, and would be 1.0% without four-phonon scattering. Four-phonon collisions make 34% of the scattering of those that carry the heat.", "Half of the heat is carried by phonons below 30 cm⁻¹, and nine tenths below 74, in a spectrum that reaches 305 and whose widest gap runs from 190 to 245. Half is carried by free paths of over 94 nm, in modes that hold 1.1% of the heat capacity. Half is carried by phonons that are faster than 2.0 km/s, and half by those that live longer than 47 ps. These medians follow whichever modes still carry the heat, so more scattering can raise them.", "By frequency, in steps of 10 cm⁻¹ from zero, the shares of the heat are 5, 18, 26, 17, 9, 7, 6, 4, 2 and 2%, with 4% above 100. By branch, counted from the lowest at each wavevector, the first 6 carry 27, 31, 24, 7, 9 and 1%, and the other 6 together 1%.", "These are the 8 modes with the largest shares of the heat on this mesh of 3,757 wavevectors, each with its number of equivalent wavevectors, its frequency, speed and lifetime, and their joint share: branch 3 at q = (1/17, 0, 1/13), ×8, 25 cm⁻¹, 4.0 km/s, 110 ps, 4.3%; branch 3 at q = (1/17, 0, 0), ×4, 18 cm⁻¹, 3.9 km/s, 170 ps, 3.7%; branch 3 at q = (1/17, 1/17, 1/13), ×8, 28 cm⁻¹, 3.6 km/s, 77 ps, 2.1%; branch 2 at q = (2/17, 1/17, 1/13), ×16, 21 cm⁻¹, 2.4 km/s, 86 ps, 1.7%; branch 3 at q = (1/17, 1/17, 0), ×4, 23 cm⁻¹, 3.5 km/s, 110 ps, 1.7%; branch 2 at q = (2/17, 1/17, 2/13), ×16, 26 cm⁻¹, 2.3 km/s, 89 ps, 1.6%; branch 2 at q = (1/17, 0, 0), ×4, 10 cm⁻¹, 2.2 km/s, 220 ps, 1.5%; branch 2 at q = (1/17, 0, 1/13), ×8, 11 cm⁻¹, 1.8 km/s, 190 ps, 1.5%. The modes nearest Γ also stand for the longer waves that the mesh misses, so their shares, and those of the lowest frequencies, depend on the mesh. The four-phonon rates are sampled at random, so the lifetime and share of a mode that is scattered mostly that way can be far off.", "It would be 60% higher without four-phonon scattering, 1% higher with one isotope of each element, and 1% lower by relaxation times, which treat every collision as resisting the flow. Tunnelling between modes gives 2% of it, or 0.07 W/(m K), which is left out of the shares of the heat above. Our own correction for the longest sound waves, which phono3py's mesh samples poorly, gives 9% of the conductivity. In grains of 100 nm, whose walls scatter every phonon, it is 2.71 W/(m K), or 56% as much. Of the heat in those grains, tunnelling aside, half is carried below 44 cm⁻¹ and nine tenths below 89, and the lowest three branches carry 70%. With the bulk crystal's tunnelling, the conductivity within such a grain is 2.90 W/(m K) along a, 2.90 along b and 2.34 along c.", "By the fitted force constants, the lowest optical mode at Γ is 55 cm⁻¹, moving the atoms mostly perpendicular to c, with 69% of its kinetic energy on Te, 21% on Zn and 10% on Mg; and the lowest mode of the waves that double the cell, at R, is 37 cm⁻¹, moving the atoms mostly perpendicular to c, with 63% of its kinetic energy on Te and 37% on Zn. Under 40 cm⁻¹ the fit can be off by tens of cm⁻¹, and can hide a weak instability.", "A separate calculation of its harmonic spectrum, by frozen waves, found no imaginary mode at its own wavevectors.", "The remaining notes are on the crystal's structure and ground state.", "Another structure of this formula, one from Alexandria in space group I-42d, lies 6 meV per atom below the crystal."]}, "run_times": {"this_property": ["Drawing of randomly displaced supercells: 1 s on 4 vCPUs (Intel Xeon).", "r²SCAN+rVV10 single point, 82 runs: from 7 s (32 atoms, 6 k-points) to 31 s (32 atoms, 3×3×3 k-mesh) on 16 vCPUs (AMD EPYC), summing to 17 min.", "r²SCAN+rVV10 single point, 50 runs: from 11 s (16 atoms, 2×2×2 k-mesh) to 30 s (24 atoms, 9 k-points) on 4 vCPUs (AMD EPYC), summing to 19 min.", "r²SCAN DFPT permittivity and Born charges with their ground state (4 atoms, 108 k-points, 500-point k-mesh for the density and further k-points of its own for the field's response): 49 s on 4 vCPUs (Intel Xeon 6975P-C).", "phono3py and FourPhonon, phonon Boltzmann transport with three-phonon scattering and randomly sampled four-phonon processes, after a fit of force constants to given forces (4 atoms, 3,757 three-phonon q-points): 2.5 min on 16 vCPUs (AMD EPYC).", "Together these used 6.4 vCPU-hours."]}}